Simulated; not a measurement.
{"formula": "FrVCl3", "space_group": "P6_3/mmc", "property": "relaxed structure and formation energy", "method": {"name": "r²SCAN+U+rVV10 (U = 1 eV on V)", "program": "dft", "known_error": "On oxides and halides with a U in our tests, it missed measured formation enthalpies by 0.03 eV per atom and volumes by 2% on average."}, "notes": ["DFT took every step of the relaxation. No distortion of lower symmetry was looked for, except any that an order of spins or orbitals brings, so the crystal may be unstable against one.", "The values with spin–orbit coupling rest on a further run, with no atom moved and the spins started along c. All the others leave it out.", "The hull is built from a list of measured and predicted phases of these elements, in the same method. Most of those were relaxed by a learned potential and then loosely by DFT, which in a few left the potential's cell as it was.", "The energies of the metals with a U, and of O₂, F₂ and Cl₂, each have a shift that is fitted to measured formation enthalpies.", "The formation energy is relative to bcc Fr (a calculated form, as the solid has never been made), V's fitted energy and Cl₂'s fitted energy.", "Nearly all the compounds of Fr from which the hull is built are copies of like elements' compounds, so a missing competing phase is likelier than usual.", "Francium has no stable isotope, so this crystal is radioactive.", "Its gap is called direct or indirect in the zone of the magnetic cell, which is twice as large as the crystal's primitive cell and folds its bands.", "In our tests on five chlorides and bromides, the gap in r²SCAN with a U was up to 1.5 eV too narrow.", "r²SCAN+U+rVV10 can choose the wrong magnetic order, or give one to a crystal that really has none."], "values": {"formation_energy_eV_per_atom": -1.955, "energy_above_hull_meV_per_atom": 0, "band_gap_eV": 3.34, "gap_is_direct": true, "least_direct_gap_eV": 3.34, "density_g_per_cm3": 4.55, "volume_Å3_per_atom": 27.73, "magnetic_order": "antiferromagnetic", "kind_of_order_is_decided_in_this_method": true, "net_moment_μB_per_formula_unit": 0.0, "formation_energy_with_spin_orbit_eV_per_atom": -1.955, "band_gap_with_spin_orbit_eV": 3.33, "dimensions_of_bonding": 3, "is_polar": false, "nearest_neighbours_Å": {"V–Cl": 2.49, "Fr–Cl": 3.65}, "neighbours": {"Fr": "12 Cl (6 at 3.65 and 6 at 3.75 Å) [FrCl₁₂ anticuboctahedron]", "V": "6 Cl at 2.49 Å and 2 V at 3.01 Å [VCl₆ octahedron]", "Cl": "2 V at 2.49 Å (74° apart) and 4 Fr (2 at 3.65 and 2 at 3.75 Å)"}, "lowest_mixture_of_other_formulas": [{"formula": "Fr2VCl4", "space_group": "I4/mmm", "share_of_atoms": 0.6, "formation_energy_eV_per_atom": -1.998, "structure_is_by_analogy": true}, {"formula": "FrV4Cl9", "space_group": "I4_1/a", "share_of_atoms": 0.4, "formation_energy_eV_per_atom": -1.721, "structure_is_by_analogy": true}], "energy_above_that_mixture_meV_per_atom": -68}, "structure": {"cell": {"a": 7.288, "c": 6.029}, "sites": [["Fr", "2c", "1/3", "2/3", 0.25], ["V", "2a", 0, 0, 0], ["Cl", "6h", 0.8428, 0.6856, 0.25]], "relaxed_in": "r²SCAN+U+rVV10 (U = 1 eV on V)", "before_relaxation": {"source": "a guess, made by putting other elements into another crystal's structure, with its cell estimated from like compounds, by learned potentials and a fit to DFT's volumes", "space_group": "P6_3/mmc", "cell": {"a": 7.356, "c": 6.231}, "sites": [["Fr", "2c", "1/3", "2/3", 0.25], ["V", "2a", 0, 0, 0], ["Cl", "6h", 0.8445, 0.689, 0.25]]}}, "notes_on_the_results": {"notes": ["Through its 6 Cl, V shares faces with 2 V. That count leaves out Fr.", "Another structure of this formula, one built by analogy with a form of CsMnCl₃, in space group R-3m, lies 16 meV per atom above the crystal.", "The relaxed crystal is itself among the listed phases, one built by analogy with a form of CsVCl₃.", "Occupations of the d shells' natural orbitals, out of 1 for each spin, with U = 1 eV on V: V, majority 0.99 × 2, 0.96, 0.16 × 2 and minority 0.13 × 2, 0.07, 0.04 × 2."]}, "run_times": {"relaxation_and_ground_state": ["r²SCAN+U+rVV10 single point, 6 runs: from 33 s (10 atoms, 4×4×4 k-mesh, light settings) to 71 s (10 atoms, 150 k-points, spin-polarised) on 4 vCPUs (Intel Xeon), summing to 4.8 min.", "r²SCAN+U+rVV10 single point, 4 runs (20 atoms, spin-polarised): from 11 s (32 k-points, light settings) to 41 s (90 k-points) on 16 vCPUs, summing to 1.8 min.", "r²SCAN+U+rVV10 relaxation (10 atoms, 36 k-points, spin-polarised, 5 steps): 3.1 min on 4 vCPUs (Intel Xeon).", "r²SCAN+U+rVV10 relaxation (20 atoms, 18 k-points, spin-polarised, 5 steps): 50 s on 16 vCPUs (AMD EPYC).", "r²SCAN+U+rVV10 single point with band energies, 3 runs (20 atoms, spin-polarised): from 31 s (90 k-points, bands at 16 k-points) to 1.8 min (90 k-points, bands at 58 k-points) on 16 vCPUs, summing to 2.9 min.", "r²SCAN+U+rVV10+SOC single point with band energies (20 atoms, 12 k-points, bands at 11 k-points): 2.4 min on 16 vCPUs (AMD EPYC).", "Together these used 2.6 vCPU-hours."]}}